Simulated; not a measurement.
{"film": "amorphous ZrO₂", "gas": "O₂", "method": "Plane-wave PAW DFT in VASP 6.6.1, at Γ, in fixed periodic cells with one neutral molecule or atom of the gas. The learned potential PET-MAD-S 1.6, with D3, proposed the sites and paths, and chose the optimiser's steps. It knows no spin, so it was shown N₂ in place of O₂. The search can therefore miss places where O₂ takes an electron from the film or reacts with it. Any structure here was then relaxed on r²SCAN+rVV10's own forces, with a cutoff of 400 eV and VASP's standard PAW datasets for most non-metals. Those settings also gave the vibrations, and leave multiple bonds such as N₂'s about 1% too long. Energies are single points at those structures, with more accurate datasets and a cutoff of 600 eV, in r²SCAN+rVV10, rev-vdW-DF2, PBE0-D3(BJ) and r²SCAN. The last lacks long-range dispersion, and any of them may prefer another site or path than the first's. O₂ is held in its triplet. Energies have no zero-point or thermal term, unless they say so.", "cells": "The film is modelled by 6 periodic cells, with no surface, which were chosen from 12 for a low energy and a wide gap. First the learned potential PET-MAD-S 1.6 quenched them from the melt at a median of about 70 K/ps, with springs to keep hot anions from pairing. r²SCAN, in an earlier build of our DFT code, then aged each by keeping whichever of over 100 local disturbances lowered it, and r²SCAN+rVV10 relaxed it to zero stress. This case tried 5 of them, with their atoms relaxed again in VASP.", "check_against_measurements": "This case has no verdict of its own. r²SCAN+rVV10's medians, with zero-point energy, were compared with measurements by marks that were set beforehand. Plain, melt-quenched amorphous SiO₂ passes, against silica glass. For He, Ne, H₂, O₂, Ar and N₂ the barriers to diffusion are off by 0.11 eV (14%) on average, and the permeabilities, at 200 to 1,000 °C, by a factor of 5. With Kr too, the permeabilities' activation energies are off by 0.16 eV (19%). Ar's barriers are too high, and O₂'s and N₂'s too low. SiO₂ of ordinary density that was built by bond switching is too open: its permeabilities are about 30 times too high, and their activation energies just miss their mark of 25%. A looser set of four barriers to diffusion, whose real films may differ from these cells, is off by 44%, and misses its mark of 35%. He's in amorphous ZrSiO₄ is within 1%, and water's is too low by under 10% in SiO₂ and by about a quarter in porous SiCOH, but H₂'s in hydrogenated carbon is six times too high. Against membranes that probably have pores or defects, with no mark, the activation energies of He and H₂ in SiC:H are six to eight times too high, and in the most methylated SiCOH, He's is about 20% too high and CO₂'s a third of the measured one. So a deposited film may pass a gas far more easily than these cells do.", "known_errors": "These are of the barrier to permeation in r²SCAN+rVV10, with percentages of the values' mean size. A case's cells scatter by 0.42 eV (37%) on average, as a standard deviation, so a median of five is itself rough. In cells of 22 films, nearly all of light elements, eight k-points or single points in a second code (our DFT code) each moved it by under 0.01 eV (under 1%) on average. Relaxing at the final settings moved it by 0.02 eV (1%), mostly through one cell that fell by a fifth. In the learned potential, eight copies of the cell with one molecule lowered it by 0.04 eV (3%) on average, and by up to 0.12 eV, in the 20 that converged. A harder search from another seed gave the same value, to 0.03 eV, in 24 of 28 cells, a lower one in two, a higher one in one, and no path in one. ", "film_alone": {"atoms_in_a_cell": {"O": 72, "Zr": 36}, "density_g_per_cm3": 5.53, "median_gap_at_Γ_eV": {"r²SCAN+rVV10": 4.04, "rev-vdW-DF2": 3.6, "PBE0-D3(BJ)": 5.9, "r²SCAN": 4.06}}, "definitions": "A cell's path is the lowest that was found on which the gas can go on without end, in any one direction, through the periodic film. A window is a narrow place between two voids, and a top is a maximum of the energy along a path. The barrier to permeation is the highest top's energy minus the free gas's, and is negative where the whole path lies below that. The barrier to diffusion is that top's energy minus the cell's lowest site's, for a gas that has come to equilibrium among the sites. The gas has to stay whole, with no new covalent bond, though it may bind to a metal's ion, and H₂O, NH₃, HF and H₂ to any cation. Nothing here includes pinholes, cracks, grain boundaries, pores wider than a cell or transport after a reaction, any of which can carry far more in a real film. The potential searched the windows, dropping any hop in which the gas reacts, and it alone shows that a path joins up. DFT converged those of its tops that could be the highest, and their rivals, and then relaxed to both sides of the highest. A ring is a loop of the film's bonds at that top. The gas is followed in straight lines from the top to the minima on both sides, and may cross the smallest ring well before or after the top, which counts only if that ring is still whole. A larger ring is also named if one was found around the gas at the top. A top's lowest vibration is taken for the one along the path, and is left out. The gas's vibrations are harmonic, with the film held. One whose force constant is negative or under 0.05 eV/Å² is listed as soft, and is raised to that wherever it's used. The film's strain energy is that of its atoms as they stand, with the gas taken away, minus the relaxed film's. Two of the film's atoms count as bonded up to 0.33 Å beyond their covalent radii's sum, but not a metal to a metal, Si or Ge, nor two cations that only share an edge. A bond is listed as broken or made only if their distance also changes by more than 0.5 Å.", "cells_with_a_value": 5, "doubts": ["Some of these results are doubtful; see the notes after them."], "median_barrier_to_permeation_eV": {"r²SCAN+rVV10": 3.99, "rev-vdW-DF2": 3.84, "PBE0-D3(BJ)": 4.43, "r²SCAN": 4.37}, "methods_with_dispersion_agree_on_that": {"on_the_sign": true, "spread_eV": 0.59, "as_a_percent_of_r²SCAN+rVV10's": 15}, "median_barrier_to_diffusion_eV": {"r²SCAN+rVV10": 3.22, "rev-vdW-DF2": 2.96, "PBE0-D3(BJ)": 3.32, "r²SCAN": 3.24}, "r²SCAN+rVV10's_medians_with_the_gas's_zero-point_energy_eV": {"permeation": 4.05, "diffusion": 3.22}, "rough_permeability": {"about": "By transition-state theory at each cell's highest top alone: (kT/h) × (q_top/q_gas) × exp(−E/kT) × L²/(3V) ÷ RT. E is the barrier to permeation with no zero-point energy, L the path's repeat and V the cell's volume. q_top is the partition function of the gas's vibrations there, less the lowest, and q_gas the free ideal gas's in a unit volume, both from the bottoms of their wells. Every method takes r²SCAN+rVV10's vibrations. For a dilute gas, the flux through a film is this times the difference in pressure, divided by the thickness. It leaves out other paths and tops, tunnelling, the film's own motion and any change in the film on heating. It's therefore uncertain by a power of ten at best, and by many where the barrier is high, the film is cold or the cells differ.", "median_log10_of_mol_per_m_s_Pa": {"25 °C": {"r²SCAN+rVV10": -84.2, "rev-vdW-DF2": -81.6, "PBE0-D3(BJ)": -91.4, "r²SCAN": -90.6}, "200 °C": {"r²SCAN+rVV10": -59.0, "rev-vdW-DF2": -57.4, "PBE0-D3(BJ)": -63.6, "r²SCAN": -63.1}, "400 °C": {"r²SCAN+rVV10": -46.2, "rev-vdW-DF2": -45.1, "PBE0-D3(BJ)": -49.5, "r²SCAN": -49.1}}, "r²SCAN+rVV10's_in_each_cell": {"25 °C": [-87.4, -84.2, -68.2, -102.4, -78.8], "200 °C": [-60.9, -59.0, -49.0, -70.4, -55.6], "400 °C": [-47.4, -46.2, -39.2, -54.2, -43.9]}}, "by_cell": {"cell 1": {"search": "The potential tried 70 windows and relaxed 146 hops among 79 sites, in 80,301 force calls. The path repeats after 19.2 Å. DFT was run at 2 of its 20 tops, and at 14 of rival paths.", "highest_top": {"energy_above_the_free_gas_eV": {"r²SCAN+rVV10": 4.2, "rev-vdW-DF2": 4.2, "PBE0-D3(BJ)": 4.43, "r²SCAN": 4.54}, "r²SCAN+rVV10": {"it_is": "a converged saddle", "zero-point_energy_above_the_free_gas's_eV": 0.07, "gas's_wavenumbers_per_cm": [240, 290, 320, 570, 1310], "gas's_bonds_Å": [1.252], "nearest_contacts_Å": "O···Zr 2.12, O···O 2.14, O···O 2.29, O···O 2.32, O···O 2.33, O···O 2.43", "gas's_Bader_charge": -0.23, "gas's_share_of_its_free_spin": 0.85, "from_its_centre_to_the_untouched_film's_nearest_atom_Å": 1.53, "film's_largest_move_Å": "Zr 0.84", "film's_strain_energy_eV": 2.04, "part_of_that_which_stays_once_the_film_is_relaxed_without_the_gas_eV": 0.16, "film's_bonds_changed": {"broken": {"Zr–O": 1}, "made": {"Zr–O": 2}}, "gas's_atoms_from_its_centre_Å": "O -0.55 0.00 -0.30; O 0.55 0.00 0.30", "film's_atoms_within_4_Å_of_that_centre": "O -0.44 -1.81 0.87; O 1.24 -0.04 -1.88; O 0.43 2.23 -0.38; Zr -0.45 1.22 -2.03; O -0.60 0.85 2.27; O -2.06 1.76 -0.35; Zr -0.79 2.76 1.21; Zr -1.32 -1.13 2.60; O 2.53 -1.23 1.56; O -3.03 -0.87 -0.66; Zr -1.99 -2.60 -0.33; Zr 1.23 -2.94 0.98; O 1.87 -2.56 -1.04; Zr 0.77 -1.82 -2.76; O -0.65 -0.43 -3.44; O -0.77 -3.02 -2.08; Zr -3.49 1.12 0.85; O 1.33 2.33 -2.66; O 3.40 1.67 -0.78; O 3.19 1.30 1.85; O -3.12 -0.12 2.41; Zr 2.96 0.69 -2.57; Zr 2.06 3.36 -0.65"}}, "barrier_to_diffusion_eV": {"r²SCAN+rVV10": 3.37, "rev-vdW-DF2": 3.29, "PBE0-D3(BJ)": 3.12, "r²SCAN": 3.34}}, "cell 2": {"search": "The potential tried 71 windows and relaxed 149 hops among 83 sites, in 77,383 force calls. The path repeats after 11.5 Å. DFT was run at 2 of its 6 tops, and at 10 of rival paths.", "highest_top": {"energy_above_the_free_gas_eV": {"r²SCAN+rVV10": 3.99, "rev-vdW-DF2": 3.84, "PBE0-D3(BJ)": 4.74, "r²SCAN": 4.37}, "r²SCAN+rVV10": {"it_is": "a converged saddle", "zero-point_energy_above_the_free_gas's_eV": 0.06, "gas's_wavenumbers_per_cm": [230, 370, 410, 490, 1030], "gas's_bonds_Å": [1.326], "nearest_contacts_Å": "O···O 2.18, O···O 2.20, O···Zr 2.24, O···O 2.26, O···O 2.30, O···Zr 2.31", "gas's_Bader_charge": -0.66, "gas's_share_of_its_free_spin": 0.62, "from_its_centre_to_the_untouched_film's_nearest_atom_Å": 1.69, "film's_largest_move_Å": "O 0.93", "film's_strain_energy_eV": 2.13, "film's_bonds_changed": {"broken": {"Zr–O": 1}, "made": {"Zr–O": 2}}, "gas's_atoms_from_its_centre_Å": "O -0.11 0.07 -0.65; O 0.11 -0.07 0.65", "film's_atoms_within_4_Å_of_that_centre": "O 1.84 1.30 -0.29; O -2.08 -1.01 -0.35; O -1.02 1.92 0.88; O 1.40 -1.28 -1.46; O 0.37 -2.22 1.02; Zr -1.93 0.11 1.57; Zr -0.36 -2.29 -0.98; Zr 2.18 -1.08 0.86; O -1.51 1.96 -1.59; Zr 0.66 2.90 -0.49; Zr 2.40 0.45 -2.07; O 2.31 0.26 2.37; Zr -2.46 0.13 -2.30; O -1.56 -1.75 -2.72; O -3.44 1.06 0.82; O 1.39 2.20 -2.67; O 3.70 -0.41 -0.40; O 1.10 3.31 1.44; O -1.72 1.19 3.24; Zr -2.75 2.88 -0.03; O 2.75 -2.89 -0.09"}}, "barrier_to_diffusion_eV": {"r²SCAN+rVV10": 3.22, "rev-vdW-DF2": 2.96, "PBE0-D3(BJ)": 3.67, "r²SCAN": 3.24}, "the_step_across_that_top_in_r²SCAN+rVV10": {"gas's_move_Å": 5.2, "film's_largest_move_Å": 0.9, "smallest_ring_found_that_the_gas_passes_through": "Zr₄O₄", "top_above_the_minima_on_its_two_sides,_at_the_relaxations'_settings_eV": [1.86, 2.12]}}, "cell 3": {"search": "The potential tried 71 windows and relaxed 61 hops among 55 sites, in 39,811 force calls. The path repeats after 10.9 Å. DFT was run at 2 of its 6 tops, and at 1 of rival paths.", "highest_top": {"energy_above_the_free_gas_eV": {"r²SCAN+rVV10": 3.04, "rev-vdW-DF2": 2.97, "PBE0-D3(BJ)": 3.75, "r²SCAN": 3.41}, "r²SCAN+rVV10": {"it_is": "the highest of a few structures that were relaxed across the path, as no saddle converged near the proposed one", "zero-point_energy_above_the_free_gas's_eV": 0.05, "gas's_wavenumbers_per_cm": [280, 350, 360, 560, 970], "gas's_bonds_Å": [1.379], "nearest_contacts_Å": "O···Zr 2.18, O···Zr 2.21, O···O 2.26, O···O 2.31, O···Zr 2.37, O···O 2.38", "gas's_Bader_charge": -0.92, "gas's_share_of_its_free_spin": 0.38, "from_its_centre_to_the_untouched_film's_nearest_atom_Å": 0.95, "film's_largest_move_Å": "O 2.03", "film's_strain_energy_eV": 4.14, "film's_bonds_changed": {"broken": {"Zr–O": 2}, "made": {"Zr–O": 2}}, "gas's_atoms_from_its_centre_Å": "O 0.34 0.06 -0.60; O -0.34 -0.06 0.60", "film's_atoms_within_4_Å_of_that_centre": "Zr -0.63 -1.97 -0.40; O -1.53 -0.39 -1.77; O 1.41 -1.93 0.17; Zr -1.36 1.59 -1.21; O 1.84 1.22 1.06; Zr -0.10 1.49 2.16; O -0.96 2.60 0.74; O 0.58 2.50 -1.38; O -1.84 0.31 2.32; O -2.57 -1.91 0.44; O 0.16 -2.17 -2.40; O -3.09 1.02 0.01; O 2.80 -0.23 -1.64; Zr 3.51 -0.19 0.46; O -0.45 -3.22 1.41; Zr 2.22 2.84 -0.19; Zr 2.20 -2.25 -1.77; Zr 1.45 -2.61 2.16; O 2.84 -1.07 2.29; Zr -3.66 -0.46 1.27"}}, "barrier_to_diffusion_eV": {"r²SCAN+rVV10": 2.25, "rev-vdW-DF2": 2.09, "PBE0-D3(BJ)": 2.67, "r²SCAN": 2.28}}, "cell 4": {"search": "The potential tried 70 windows and relaxed 139 hops among 70 sites, in 74,827 force calls. The path repeats after 10.8 Å. DFT was run at 3 of its 10 tops, and at 10 of rival paths.", "highest_top": {"energy_above_the_free_gas_eV": {"r²SCAN+rVV10": 5.07, "rev-vdW-DF2": 5.04, "PBE0-D3(BJ)": 5.29, "r²SCAN": 5.39}, "r²SCAN+rVV10": {"it_is": "a converged saddle", "zero-point_energy_above_the_free_gas's_eV": 0.05, "gas's_wavenumbers_per_cm": [240, 270, 280, 520, 1210], "gas's_bonds_Å": [1.283], "nearest_contacts_Å": "O···O 2.15, O···Zr 2.18, O···O 2.24, O···O 2.30, O···O 2.60, O···Zr 2.62", "gas's_Bader_charge": -0.35, "gas's_share_of_its_free_spin": 0.79, "from_its_centre_to_the_untouched_film's_nearest_atom_Å": 1.09, "film's_largest_move_Å": "Zr 1.73", "film's_strain_energy_eV": 3.87, "part_of_that_which_stays_once_the_film_is_relaxed_without_the_gas_eV": 1.0, "film's_bonds_changed": {"broken": {"Zr–O": 6}, "made": {"Zr–O": 7}}, "gas's_atoms_from_its_centre_Å": "O 0.31 0.53 0.20; O -0.31 -0.53 -0.20", "film's_atoms_within_4_Å_of_that_centre": "O 1.41 -0.55 -1.49; O -0.56 1.57 -1.59; O 0.12 -0.18 2.38; Zr -1.09 1.34 1.66; Zr 2.59 -0.75 0.17; O -2.53 1.33 0.06; O 0.96 -2.72 0.49; O -2.69 -0.85 -1.19; O 2.47 0.61 1.77; O -2.48 -0.09 1.95; Zr 0.75 0.90 -3.03; Zr -0.12 -2.12 2.47; O -0.83 3.24 0.62; Zr -2.51 1.04 -2.13; O -1.48 -3.05 1.20; O 0.41 -3.12 -2.11; O -1.16 0.33 -3.61; Zr -0.33 3.56 -1.40; O -0.02 2.21 3.15; Zr -0.57 -3.84 -0.45; O 1.61 3.04 -1.93; O 3.89 0.68 -0.58"}}, "barrier_to_diffusion_eV": {"r²SCAN+rVV10": 4.48, "rev-vdW-DF2": 4.34, "PBE0-D3(BJ)": 4.36, "r²SCAN": 4.42}, "the_step_across_that_top_in_r²SCAN+rVV10": {"gas's_move_Å": 2.4, "film's_largest_move_Å": 1.9, "smallest_ring_found_that_the_gas_passes_through": "Zr₅O₅", "top_above_the_minima_on_its_two_sides,_at_the_relaxations'_settings_eV": [0.68, 2.28]}}, "cell 5": {"search": "The potential tried 72 windows and relaxed 128 hops among 62 sites, in 68,000 force calls. The path repeats after 11.2 Å. DFT was run at 4 of its 8 tops, and at 0 of rival paths.", "highest_top": {"energy_above_the_free_gas_eV": {"r²SCAN+rVV10": 3.66, "rev-vdW-DF2": 3.5, "PBE0-D3(BJ)": 4.41, "r²SCAN": 4.04}, "r²SCAN+rVV10": {"it_is": "a converged saddle", "zero-point_energy_above_the_free_gas's_eV": 0.06, "gas's_wavenumbers_per_cm": [320, 350, 360, 450, 1100], "gas's_bonds_Å": [1.325], "nearest_contacts_Å": "O···O 2.07, O···O 2.26, O···Zr 2.27, O···O 2.30, O···O 2.33, O···Zr 2.36", "gas's_Bader_charge": -0.55, "gas's_share_of_its_free_spin": 0.65, "from_its_centre_to_the_untouched_film's_nearest_atom_Å": 1.43, "film's_largest_move_Å": "O 0.88", "film's_strain_energy_eV": 2.04, "film's_bonds_changed": "none", "gas's_atoms_from_its_centre_Å": "O 0.64 0.07 -0.14; O -0.64 -0.07 0.14", "film's_atoms_within_4_Å_of_that_centre": "Zr -0.18 2.14 -0.61; O 0.46 1.63 1.49; Zr 0.50 -0.46 2.16; O 0.89 -1.21 -1.75; O -1.63 0.90 -1.74; O 1.05 -2.12 0.97; O -1.36 -1.37 1.90; O -1.45 -2.08 -1.03; Zr -0.80 -0.65 -2.80; O 1.97 2.33 -0.75; O 0.59 1.49 -2.78; O -2.03 1.66 1.96; Zr 0.51 -3.16 -0.95; O 2.44 0.34 2.45; Zr 2.39 2.17 1.42; O -2.10 2.96 -0.43; Zr -2.47 -2.69 0.55; O -0.76 0.48 3.69; Zr -2.81 -0.03 2.75; O -3.65 -1.03 1.06"}}, "barrier_to_diffusion_eV": {"r²SCAN+rVV10": 3.0, "rev-vdW-DF2": 2.74, "PBE0-D3(BJ)": 3.32, "r²SCAN": 3.01}, "the_step_across_that_top_in_r²SCAN+rVV10": {"gas's_move_Å": 7.5, "film's_largest_move_Å": 0.4, "smallest_ring_found_that_the_gas_passes_through": "Zr₄O₄", "top_above_the_minima_on_its_two_sides,_at_the_relaxations'_settings_eV": [2.66, 2.88]}}}, "notes_on_the_results": {"doubts": ["The gas broke up or bonded to the film in r²SCAN+rVV10's runs at 21 of 60 sites and tops. Those runs are left out. Many starts force it into tight places, so that share isn't a likelihood. Such a reaction could hold it more tightly, or carry it through in another form. A path also has to go round any hop in which it reacts, which can make the barrier far higher.", "In r²SCAN+rVV10 the gas reacts with the film on its way down from cell 1's highest top. That top is still counted, but the gas wouldn't stay whole on that path.", "The search in cell 1 stopped at its limit, so a lower path is more likely to have been missed there.", "At cell 1's lowest site, the gas has taken 0.8 of an electron, so it's partly an ion, which semilocal functionals tend to favour.", "At cell 1's lowest site, some of the gas's spin has passed to the film.", "At cell 2's highest top, the gas has taken 0.7 of an electron, so it's partly an ion, which semilocal functionals tend to favour.", "At cell 2's highest top, some of the gas's spin has passed to the film.", "In cell 2, r²SCAN+rVV10 failed at 2 of the proposed tops, which the path then had to avoid, so it may be too high.", "The search in cell 2 stopped at its limit, so a lower path is more likely to have been missed there.", "In r²SCAN+rVV10 the gas reacts with the film on its way down from cell 3's highest top. That top is still counted, but the gas wouldn't stay whole on that path.", "At cell 3's highest top, the relaxation stopped at its limit, with forces of up to 0.23 eV/Å.", "At cell 3's highest top, the gas has taken 0.9 of an electron, so it's partly an ion, which semilocal functionals tend to favour.", "At cell 3's highest top, some of the gas's spin has passed to the film.", "At cell 4's highest top, the gas has taken 0.4 of an electron, so it's partly an ion, which semilocal functionals tend to favour.", "At cell 4's highest top, some of the gas's spin has passed to the film.", "In cell 4, r²SCAN+rVV10 confirmed no saddle at 1 of the path's tops, and slid well aside and below the proposal there, so the value may be too low.", "The search in cell 4 stopped at its limit, so a lower path is more likely to have been missed there.", "At cell 5's highest top, the gas has taken 0.6 of an electron, so it's partly an ion, which semilocal functionals tend to favour.", "At cell 5's highest top, some of the gas's spin has passed to the film.", "The search in cell 5 stopped at its limit, so a lower path is more likely to have been missed there."]}, "run_times": ["r²SCAN+rVV10 relaxation and vibrations of the free gas, in VASP (2 atoms): 442 s on 16 vCPUs (AMD EPYC).", "single points in r²SCAN+rVV10, then rev-vdW-DF2, then r²SCAN, then PBE0-D3(BJ), in VASP, 16 runs (2 to 110 atoms): 340 to 11,719 s each on 16 vCPUs (AMD EPYC, Intel Xeon).", "r²SCAN+rVV10 relaxation of the film alone, in VASP, 13 runs (108 atoms): 256 to 1,475 s each on 16 vCPUs (AMD EPYC, Intel Xeon).", "the search for sites and paths with the learned potential PET-MAD-S 1.6, 5 runs (110 atoms): 5,512 to 11,602 s each on 16 vCPUs (AMD EPYC).", "r²SCAN+rVV10 relaxation of the gas at a site, in VASP, 12 runs (110 atoms): 803 to 2,358 s each on 16 vCPUs (AMD EPYC, Intel Xeon).", "r²SCAN+rVV10 search for the saddle at a top, in VASP, 48 runs (110 atoms): 853 to 14,436 s each on 16 vCPUs (AMD EPYC, Intel Xeon).", "r²SCAN+rVV10 relaxations from both sides of the highest top, in VASP, 5 runs (110 atoms): 1,451 to 8,859 s each on 16 vCPUs (AMD EPYC, Intel Xeon).", "single points in r²SCAN+rVV10, in VASP, 10 runs (108 atoms): 436 to 795 s each on 16 vCPUs (AMD EPYC, Intel Xeon).", "r²SCAN+rVV10 vibrations of the gas in the held film, in VASP, 10 runs (110 atoms): 1,764 to 3,290 s each on 16 vCPUs (AMD EPYC, Intel Xeon)."]}